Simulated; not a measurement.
{"material": "amorphous Ge₃₃Te₃₅Se₃₂", "nominal_atomic_percent": {"Ge": 33.0, "Se": 32.0, "Te": 35.0}, "how_its_cells_were_made": "A learned potential (a NEP) cooled 6 melts of about 100 atoms (starting temperature 1200 K) at 0.7 K/ps, under 0.3 GPa, and another, PET-MAD, annealed them. VASP, in r²SCAN+rVV10 without spin, then relaxed each glass's atoms and volume at 0 K. The melts were cooled under a load, which was chosen to bring six trial glasses near their measured densities. So fast a quench leaves more disorder than a real glass has, and the composition may really crystallise or unmix.", "cell": "Number 3 of 6. One cell's values scatter about the glass's.", "atoms_in_the_cell": {"Ge": 33, "Se": 32, "Te": 35}, "structure": {"method": "A learned potential's quench, last relaxed in r²SCAN+rVV10 by our DFT code.", "cubic_cell_side_angstrom": 14.663, "positions_angstrom": {"Ge": [[3.16, 12.45, 5.74], [5.79, 7.25, 8.57], [10.61, 4.14, 13.98], [7.04, 3.19, 13.11], [3.31, 10.11, 4.63], [14.45, 3.17, 9.13], [3.43, 3.74, 5.06], [5.05, 12.17, 13.88], [9.65, 7.23, 1.21], [2.15, 7.15, 14.55], [9.58, 0.58, 5.88], [0.14, 10.91, 6.64], [1.26, 4.07, 2.28], [3.05, 12.89, 11.41], [9.2, 14.56, 14.05], [10.87, 10.72, 1.18], [11.31, 8.47, 12.9], [2.97, 7.52, 3.68], [2.3, 14.13, 0.4], [6.1, 10.91, 7.78], [11.02, 3.39, 7.47], [14.56, 10.85, 11.09], [0.6, 0.73, 11.97], [10.73, 1.78, 11.16], [10.74, 6.36, 6.94], [5.39, 13.59, 2.53], [9.1, 12.2, 6.37], [4.7, 5.9, 12.13], [13.65, 6.14, 0.47], [12.48, 8.54, 9.16], [1.53, 13.64, 2.75], [8.18, 8.79, 5.14], [6.92, 9.25, 11.13]], "Se": [[5.98, 9.71, 5.68], [9.74, 10.55, 4.71], [10.68, 5.17, 9.01], [11.58, 8.47, 1.88], [7.62, 13.91, 5.59], [14.11, 2.78, 11.45], [8.38, 11.15, 8.4], [9.02, 7.8, 13.72], [9.0, 2.19, 7.53], [5.37, 12.76, 11.37], [0.13, 8.32, 14.56], [12.42, 7.99, 6.84], [12.86, 1.95, 7.76], [3.44, 14.29, 4.08], [11.03, 13.52, 6.75], [3.35, 3.07, 2.76], [10.02, 4.88, 1.55], [8.99, 4.27, 12.27], [2.09, 12.22, 13.57], [14.59, 5.5, 8.52], [8.52, 7.18, 6.87], [2.71, 0.55, 10.94], [1.99, 11.39, 9.96], [4.52, 0.22, 0.5], [0.83, 1.17, 14.33], [5.02, 9.54, 9.44], [0.95, 13.15, 6.53], [3.9, 7.41, 1.43], [11.34, 4.63, 5.44], [6.65, 6.71, 10.91], [3.25, 7.8, 12.47], [7.58, 11.3, 13.84]], "Te": [[11.16, 11.3, 13.38], [11.41, 1.59, 13.91], [1.02, 3.79, 5.97], [14.47, 7.33, 10.39], [7.52, 7.72, 2.76], [10.49, 1.69, 3.73], [4.38, 11.14, 1.99], [1.93, 9.11, 6.88], [3.58, 4.24, 10.46], [4.91, 5.95, 5.05], [5.51, 4.89, 14.36], [13.09, 11.09, 8.7], [9.6, 14.08, 2.34], [14.48, 0.52, 4.05], [1.33, 10.91, 2.84], [11.63, 13.89, 10.53], [8.46, 0.25, 11.2], [12.38, 5.59, 12.78], [3.24, 6.36, 8.76], [7.56, 1.71, 0.48], [6.35, 2.08, 10.86], [13.65, 10.23, 4.36], [0.63, 6.19, 3.64], [4.98, 2.24, 6.49], [4.72, 13.11, 7.74], [8.27, 11.16, 1.65], [10.23, 8.63, 10.37], [13.73, 2.62, 2.44], [6.39, 1.95, 4.14], [13.63, 13.28, 12.31], [5.63, 9.41, 13.51], [1.85, 1.99, 8.02], [1.34, 4.66, 14.35], [11.93, 12.46, 2.85], [7.0, 4.72, 3.57]]}}, "density": {"method": "The volume that VASP's r²SCAN+rVV10 gave after the learned potential's quench.", "known_error": "It was about 4% under the measured density in 32 chalcogenide glasses and films.", "g_per_cm3": 4.95}, "thermal_conductivity": {"method": "Calculated by the harmonic theory of Allen and Feldman, in r²SCAN+rVV10 without spin, by our plane-wave PAW DFT code. That relaxed the cell's atoms again at its volume, to 0.003 eV/Å, and found its force constants by perturbation theory, at 300 eV and Γ. They were interpolated to 4×4×4 wavevectors, with the long-ranged forces of the Born charges. A mode's diffusivity sums its couplings to the others by the heat flux, and we gave that sum's delta function a Gaussian's standard deviation of 0.34 meV, which is four spacings of the lower half of the modes. The modes have Bose–Einstein statistics, and the structure is frozen at every temperature. Anharmonicity, the long free paths of sound waves, any electrons' heat and a film's interfaces are left out.", "known_error": "It usually reads low, and it failed its check on changes. For about 35 chalcogenide glasses and films at room temperature, it gave a median of about 0.75 of the measured value, and 0.6 to 1.15 for eight in ten. Most bulk selenides read about 0.7, as did Ge₂Sb₂Te₅, the best-measured film, while one laboratory's films and two Te-rich glasses mostly read high. It followed the changes among bulk Ge–Ga–Se glasses, but among like tellurides it did worse than assuming none. Other temperatures are unchecked, and many such glasses soften or crystallise below 600 K.", "at_300_k_w_per_m_k": 0.141, "along_x_y_and_z_at_300_k_w_per_m_k": [0.135, 0.156, 0.133], "by_temperature_w_per_m_k": {"100 K": 0.131, "150 K": 0.137, "200 K": 0.139, "250 K": 0.141, "300 K": 0.141, "400 K": 0.142, "500 K": 0.142, "600 K": 0.143}}, "dielectric_response": {"method": "Perturbation theory in r²SCAN+rVV10 by our DFT code, on one shifted k-point, with the ions' part from the harmonic modes at Γ. One soft mode can dominate that part in a cell.", "known_error": "These weren't checked against measurements, and defect levels in a quenched cell's gap can inflate them. In 99 chalcogenide cells the electronic constant was a median 6% above that of a method in VASP, and the static one 9%. In this cell, the program warned that the k-points may be too few for this response.", "electronic_dielectric_constant": 12.3, "static_dielectric_constant": 20.7, "mean_born_charges_e": {"Ge": 2.31, "Se": -1.56, "Te": -0.75}}, "run_times": ["r²SCAN+rVV10 relaxation, perturbation theory with a field and Allen–Feldman sums in our DFT code (100 atoms): 1,156 s on 16 vCPUs (AMD EPYC)."]}